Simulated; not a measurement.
{"formula": "KAlSi3O8", "space_group": "P-1", "property": "Seebeck coefficient against doping and temperature", "of": {"carriers": "holes"}, "method": {"name": "Boltzmann equation at a constant relaxation time, on r²SCAN's bands with spin–orbit coupling", "program": "The DFT code and BoltzTraP2 26.3.1", "known_error": "In our only tests with gaps over 1 eV in r²SCAN, on three oxides and TiCoSb, whose gaps reach 2.2 eV, it fell short of all 14 measured coefficients, typically by a third."}, "notes": ["BoltzTraP2 interpolated the bands from 151 k-points that symmetry leaves distinct, and misses further points near the edges by about 1 meV.", "Each mass is that of one parabolic band with as many holes and the same conductivity or Seebeck coefficient.", "While one sign of carrier conducts, the coefficient depends on how the relaxation time changes with energy, and not on its length. The second set of values has scattering in proportion to the density of states, which in doped crystals missed measurements by more, nearly always falling short, and sometimes had the wrong sign.", "Doping only moves the Fermi level in the static crystal's bands, which is crude at 10²¹ per cm³. Phonon drag and polarons are left out, and whether the crystal can be so doped or so heated isn't calculated.", "The remaining notes are on the crystal's structure and ground state.", "The gap in r²SCAN is typically 20 to 30% too narrow, by our tests."], "caution": "Some of these results are doubtful; see the notes after them.", "values": {"net_doping_per_cm3": [1e+18, 1e+19, 1e+20, 1e+21], "seebeck_coefficient_microvolt_per_K": {"300 K": [726, 528, 329, 129], "600 K": [767, 569, 370, 168], "900 K": [795, 596, 398, 198]}, "seebeck_coefficient_with_scattering_by_density_of_states_microvolt_per_K": {"300 K": [704, 506, 309, 118], "600 K": [756, 558, 359, 159], "900 K": [789, 590, 392, 193]}, "seebeck_coefficient_by_axis_microvolt_per_K": {"best conducting": {"300 K": [730, 532, 333, 131], "600 K": [767, 568, 369, 166], "900 K": [786, 588, 389, 186]}, "second": {"300 K": [701, 503, 304, 107], "600 K": [770, 572, 374, 182], "900 K": [845, 646, 449, 261]}, "third": {"300 K": [715, 517, 319, 126], "600 K": [774, 576, 378, 180], "900 K": [826, 628, 430, 236]}}, "conductivity_over_relaxation_time_1e18_per_ohm_m_s": {"300 K": [0.0045, 0.045, 0.44, 3.9], "600 K": [0.003, 0.03, 0.29, 2.6], "900 K": [0.0021, 0.021, 0.21, 1.9]}, "conductivity_over_relaxation_time_by_axis_1e18_per_ohm_m_s": {"best conducting": {"300 K": [0.011, 0.11, 1.1, 10], "600 K": [0.0076, 0.076, 0.75, 6.7], "900 K": [0.0054, 0.054, 0.53, 4.8]}, "second": {"300 K": [0.0017, 0.017, 0.17, 1.3], "600 K": [0.001, 0.01, 0.099, 0.85], "900 K": [0.00081, 0.0081, 0.08, 0.75]}, "third": {"300 K": [0.00041, 0.004, 0.04, 0.33], "600 K": [0.00026, 0.0026, 0.026, 0.23], "900 K": [0.0002, 0.0021, 0.02, 0.19]}}, "fermi_level_below_the_valence_band_top_eV": {"300 K": [-0.17, -0.11, -0.05, 0.03], "600 K": [-0.38, -0.26, -0.14, -0.01], "900 K": [-0.61, -0.43, -0.25, -0.06]}, "conductivity_mass_in_electron_masses": {"300 K": [6.3, 6.3, 6.4, 7.2], "600 K": [9.5, 9.5, 9.6, 11], "900 K": [13, 13, 13, 15]}, "seebeck_mass_in_electron_masses": {"300 K": [6.1, 6.0, 6.0, 4.9], "600 K": [4.2, 4.2, 4.1, 3.6], "900 K": [3.4, 3.4, 3.4, 3.1]}, "highest_power_factor_over_relaxation_time_1e10_W_per_m_K2_s": {"300 K": 7.6, "600 K": 7.6, "900 K": 7.4}, "doping_at_that_power_factor_per_cm3": {"300 K": 5e+20, "600 K": 7e+20, "900 K": 1e+21}, "seebeck_coefficient_at_that_power_factor_microvolt_per_K": {"300 K": 189, "600 K": 196, "900 K": 198}, "gap_of_these_bands_eV": 5.69}, "structure": {"cell": {"a": 7.244, "b": 7.635, "c": 7.938, "alpha": 113.02, "beta": 104.31, "gamma": 103.66}, "sites": [["K", "2i", 0.135, 0.2891, 0.2728], ["Al", "2i", 0.2171, 0.823, 0.1981], ["Si", "2i", 0.2325, 0.1901, 0.8303], ["Si", "2i", 0.3398, 0.5905, 0.8313], ["Si", "2i", 0.3507, 0.8196, 0.5912], ["O", "2i", 0.0174, 0.144, 0.8558], ["O", "2i", 0.2204, 0.6742, 0.9687], ["O", "2i", 0.241, 0.9744, 0.6901], ["O", "2i", 0.2511, 0.715, 0.3547], ["O", "2i", 0.2703, 0.3421, 0.7342], ["O", "2i", 0.2848, 0.6292, 0.6407], ["O", "2i", 0.4048, 0.069, 0.314], ["O", "2i", 0.4119, 0.3016, 0.0508]], "relaxed_in": "r²SCAN", "starting_structure": "a calculated one from the Materials Project"}, "ground_state": {"method": "r²SCAN", "program": "dft", "energy_above_hull_meV_per_atom": 0, "magnetic_order": "none"}, "notes_on_the_results": {"notes": ["The holes are so heavy that they may hop rather than move in bands, which the calculation assumes.", "The bands have a gap of 5.69 eV, against a gap of 5.69 eV without spin–orbit coupling.", "Within 0.3 eV of their top, the valence bands have maxima at the zone-boundary point k = (0.5, 0, −0.5) (one valley), at the zone-boundary point k = (0.5, −0.5, 0) (one valley, 0.12 eV lower) and at the zone-boundary point k = (0.5, −0.5, 0.5) (one valley, 0.29 eV lower). Here k is in the reciprocal axes of the conventional cell. Valleys with a barrier of under 15 meV between them count as one.", "The values without an axis are for grains of all orientations side by side. In so low a symmetry the axes are the conductivity's principal ones, which are found anew at each doping and temperature. It can conduct under 5% as well along the third as it does at best, so the coefficient there is of little use.", "The highest power factor is sought among the dopings of 10¹⁷ to 10²¹ per cm³ that give the coefficient the carriers' own sign, and leave the Fermi level within 0.5 eV of the gap. At 900 K it is still rising at one of those limits."]}, "run_times": {"this_property": ["r²SCAN+SOC single point with band energies, 3 runs (26 atoms, 36 k-points): from 36 s (bands at 7 k-points) to 63 s (bands at 62 k-points) on 16 vCPUs, summing to 2.5 min.", "BoltzTraP2, band interpolation and Boltzmann transport (26 atoms, 14 bands, 151 irreducible k-points): 7 s on 4 vCPUs (AMD EPYC).", "BoltzTraP2, band interpolation and search for valleys (26 atoms, 14 bands, 151 irreducible k-points): 3 s on 4 vCPUs (AMD EPYC).", "Together these used 41 vCPU-minutes."]}}